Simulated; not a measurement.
{"formula": "SrMg2WN4", "space_group": "Pmn2_1", "property": "band gap", "method": {"name": "HSE06, without phonons or spin–orbit coupling, but for the values that name the coupling", "program": "dft", "known_error": "In our tests on 150 semiconductors to which it gave 1 to 4 eV, HSE06 missed the measured gap by 0.3 eV on average, and was up to about 1 eV too narrow in ionic ones."}, "notes": ["HSE06's band edges were sought on its k-mesh, at points where the ground state's bands lie at or near their edges, and where its own levels pointed to a narrower gap. So a place that symmetry doesn't fix is usually taken from those bands, and is only rough.", "The change that spin–orbit coupling makes to the gap is from HSE06 made self-consistent with it.", "Coordinates of k are in the reciprocal axes of the conventional cell."], "values": {"band_gap_eV": 3.89, "gap_type": "indirect", "valence_top_at": "near k = (0, 0.5, 0.31)", "conduction_bottom_at": "Γ", "least_direct_gap_eV": 4.08, "least_direct_gap_at": "near k = (0, 0.07, 0)", "band_gap_with_spin_orbit_eV": 3.89, "least_direct_gap_with_spin_orbit_eV": 4.07}, "structure": {"cell": {"a": 7.481, "b": 5.738, "c": 5.477}, "sites": [["Sr", "2a", 0, 0.1852, 0], ["Mg", "4b", 0.2472, 0.3285, 0.4843], ["W", "2a", 0, 0.804, 0.477], ["N", "2a", 0, 0.1317, 0.5234], ["N", "2a", 0, 0.7573, 0.139], ["N", "4b", 0.2014, 0.6643, 0.6108]], "relaxed_in": "r²SCAN", "starting_structure": "a calculated one from the Alexandria database"}, "ground_state": {"method": "r²SCAN", "program": "dft", "energy_above_hull_meV_per_atom": 23, "band_gap_eV": 3.27, "band_gap_with_spin_orbit_eV": 3.27, "magnetic_order": "none"}, "run_times": {"this_property": ["HSE06 single point with band energies, 2 runs (16 atoms): 17 s (3×3×3 k-mesh, bands at 2 k-points) and 20 s (24 k-points, bands at 7 k-points) on 16 vCPUs (AMD EPYC).", "HSE06+SOC single point with band energies (16 atoms, 3×3×3 k-mesh, bands at 2 k-points): 2.3 min on 16 vCPUs (AMD EPYC).", "Together these used 47 vCPU-minutes."]}}